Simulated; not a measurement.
{"formula": "SrPtGa2Ge", "space_group": "Imm2", "property": "Bader charges", "method": {"name": "r²SCAN, with Bader's analysis of the density", "program": "our DFT code", "known_error": "In our tests on over 100 crystals, our DFT code's and VASP's mean charges of an element differed by 0.01 e in the median, and by about 0.3 e at most, in perchlorates, where our DFT code's match a calculation with all the electrons."}, "notes": ["Sites are numbered by element in the order of the structure's list, and are given only where an element's atoms differ by 0.05 e or more.", "A Bader charge is not an oxidation state: in a salt it's usually smaller, and in an alloy it also counts how the atoms share the space.", "Our own script averages the atoms' charges, and gives any maximum of the density on a bond between two like atoms of a non-metal or metalloid to those atoms.", "Electrons between the atoms, as in an electride, count as an atom's unless the density has a maximum there.", "The values leave out spin–orbit coupling."], "values": {"mean_charges_e": {"Sr": 1.38, "Pt": -1.13, "Ga": 0.09, "Ge": -0.43}, "charges_of_unlike_sites_e": {"Ga1": 0.03, "Ga2": 0.15}, "mean_basin_volumes_Å3": {"Sr": 18.3, "Pt": 25.2, "Ga": 17.6, "Ge": 21.3}}, "structure": {"cell": {"a": 4.242, "b": 4.345, "c": 10.839}, "sites": [["Sr", "2a", 0, 0, 0], ["Pt", "2b", 0, 0.5, 0.2531], ["Ga", "2a", 0, 0, 0.6212], ["Ga", "2b", 0, 0.5, 0.7477], ["Ge", "2a", 0, 0, 0.3816]], "relaxed_in": "r²SCAN", "starting_structure": "a calculated one from the Alexandria database"}, "ground_state": {"method": "r²SCAN", "program": "our DFT code", "energy_above_hull_meV_per_atom": 81, "magnetic_order": "none"}, "run_times": {"this_property": ["Our DFT code, r²SCAN single point with Bader charges (5 atoms, 864 k-points): 30 s on 4 vCPUs (AMD EPYC)."]}}